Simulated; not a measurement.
{"series": "The ions of MoOₙ(OMe)2, in the gas", "what_changes": "the number of O ligands, n", "about": "These values are gathered from the members' own records, and the series may have further members that aren't given here. A pair of members is compared in the methods that have both. The methods disagree on it if two put it in opposite orders, each by more than any stated margin, and it's otherwise too close to tell if one is within that margin. Signs are counted likewise. A percentage is null where the mean size is within the margin. Agreement between methods doesn't show that they're right.", "quantities": [{"quantity": "the vertical ionisation energy, in eV", "methods_and_checks": ["Single points in PySCF, in a triple-zeta basis with diffuse functions (quadruple zeta for CCSD(T)), on ωB97X-D3(BJ) structures, with a shared spin–orbit shift and, unless the value is vertical, zero-point energy. A member may never have been made. The check that follows covers only the members that are marked as within it. On 24 measured vertical ionisation energies of transition metals' compounds (d⁰ and d¹⁰ halides and oxides, metallocenes and two carbonyls), ωB97M-V is off by a mean of 0.22 eV (2.3%), which passes the limit of 5% that was set beforehand, as do its trends."], "members": [{"member": "MoO(OMe)2", "note": "The methods disagree on the spin of MoO(OMe)2: the triplet is lower in PBE0-D3(BJ) and r²SCAN-D4, by up to 0.10 eV. The relaxed MoO(OMe)2 is taken as the singlet in every method.", "ωB97M-V": 7.44, "PBE0-D3(BJ)": 7.13, "r²SCAN-D4": 6.91, "B2GP-PLYP-D3(BJ)": 7.11, "CCSD(T)": 7.26}, {"member": "MoO2(OMe)2", "note": "In the reference determinant of B2GP-PLYP-D3(BJ), MoO2(OMe)2⁺ at the neutral's structure is a mixture of spins (⟨S²⟩ is 0.91, against 0.75 for a pure doublet), which makes B2GP-PLYP-D3(BJ) less sure.", "ωB97M-V": 10.91, "PBE0-D3(BJ)": 10.52, "r²SCAN-D4": 10.17, "B2GP-PLYP-D3(BJ)": 10.84, "CCSD(T)": 10.87}], "agreement": {"margin": 0.05, "all methods": {"on_each_member's_sign": {"agree": 2, "disagree": 0}, "on_each_pair's_order": {"agree": 1, "disagree": 0}}, "PBE0-D3(BJ) against ωB97M-V": {"on_each_member's_sign": {"agree": 2, "disagree": 0}, "on_each_pair's_order": {"agree": 1, "disagree": 0}, "mean_difference": -0.35, "mean_absolute_difference_as_percent_of_the_mean_size": 3.8, "mean_absolute_difference_in_changes_between_members_as_percent_of_their_mean_size": 2.3}, "r²SCAN-D4 against ωB97M-V": {"on_each_member's_sign": {"agree": 2, "disagree": 0}, "on_each_pair's_order": {"agree": 1, "disagree": 0}, "mean_difference": -0.635, "mean_absolute_difference_as_percent_of_the_mean_size": 6.9, "mean_absolute_difference_in_changes_between_members_as_percent_of_their_mean_size": 6.1}, "B2GP-PLYP-D3(BJ) against ωB97M-V": {"on_each_member's_sign": {"agree": 2, "disagree": 0}, "on_each_pair's_order": {"agree": 1, "disagree": 0}, "mean_difference": -0.2, "mean_absolute_difference_as_percent_of_the_mean_size": 2.2, "mean_absolute_difference_in_changes_between_members_as_percent_of_their_mean_size": 7.5}, "CCSD(T) against ωB97M-V": {"on_each_member's_sign": {"agree": 2, "disagree": 0}, "on_each_pair's_order": {"agree": 1, "disagree": 0}, "mean_difference": -0.11, "mean_absolute_difference_as_percent_of_the_mean_size": 1.2, "mean_absolute_difference_in_changes_between_members_as_percent_of_their_mean_size": 4.0}}}, {"quantity": "the adiabatic ionisation energy, in eV", "methods_and_checks": ["Single points in PySCF, in a triple-zeta basis with diffuse functions (quadruple zeta for CCSD(T)), on ωB97X-D3(BJ) structures, with a shared spin–orbit shift and, unless the value is vertical, zero-point energy. A member may never have been made. Each ion has the lowest form that any start reached. Other isomers weren't searched for, and may lie lower. The check that follows covers only the members that are marked as within it. On 23 measured adiabatic ionisation energies of transition metals' compounds (small oxides, carbonyls, Cp compounds and three monofluorides), ωB97M-V is off by a mean of 0.22 eV (2.9%), which passes the limit of 5% that was set beforehand, as do its trends."], "members": [{"member": "MoO(OMe)2", "note": "The methods disagree on the spin of MoO(OMe)2: the triplet is lower in PBE0-D3(BJ) and r²SCAN-D4, by up to 0.10 eV. The relaxed MoO(OMe)2 is taken as the singlet in every method.", "ωB97M-V": 7.31, "PBE0-D3(BJ)": 7.03, "r²SCAN-D4": 6.84, "B2GP-PLYP-D3(BJ)": 7.01, "CCSD(T)": 7.19}, {"member": "MoO2(OMe)2", "ωB97M-V": 10.18, "PBE0-D3(BJ)": 10.03, "r²SCAN-D4": 9.96, "B2GP-PLYP-D3(BJ)": 10.3, "CCSD(T)": 10.3}], "agreement": {"margin": 0.05, "all methods": {"on_each_member's_sign": {"agree": 2, "disagree": 0}, "on_each_pair's_order": {"agree": 1, "disagree": 0}}, "PBE0-D3(BJ) against ωB97M-V": {"on_each_member's_sign": {"agree": 2, "disagree": 0}, "on_each_pair's_order": {"agree": 1, "disagree": 0}, "mean_difference": -0.215, "mean_absolute_difference_as_percent_of_the_mean_size": 2.5, "mean_absolute_difference_in_changes_between_members_as_percent_of_their_mean_size": 4.5}, "r²SCAN-D4 against ωB97M-V": {"on_each_member's_sign": {"agree": 2, "disagree": 0}, "on_each_pair's_order": {"agree": 1, "disagree": 0}, "mean_difference": -0.345, "mean_absolute_difference_as_percent_of_the_mean_size": 3.9, "mean_absolute_difference_in_changes_between_members_as_percent_of_their_mean_size": 8.7}, "B2GP-PLYP-D3(BJ) against ωB97M-V": {"on_each_member's_sign": {"agree": 2, "disagree": 0}, "on_each_pair's_order": {"agree": 1, "disagree": 0}, "mean_difference": -0.09, "mean_absolute_difference_as_percent_of_the_mean_size": 2.4, "mean_absolute_difference_in_changes_between_members_as_percent_of_their_mean_size": 14.6}, "CCSD(T) against ωB97M-V": {"on_each_member's_sign": {"agree": 2, "disagree": 0}, "on_each_pair's_order": {"agree": 1, "disagree": 0}, "mean_difference": 0.0, "mean_absolute_difference_as_percent_of_the_mean_size": 1.4, "mean_absolute_difference_in_changes_between_members_as_percent_of_their_mean_size": 8.4}}}, {"quantity": "the adiabatic electron affinity, in eV", "methods_and_checks": ["Single points in PySCF, in a triple-zeta basis with diffuse functions (quadruple zeta for CCSD(T)), on ωB97X-D3(BJ) structures, with a shared spin–orbit shift and, unless the value is vertical, zero-point energy. A member may never have been made. Each ion has the lowest form that any start reached. Other isomers weren't searched for, and may lie lower. The check that follows covers only the members that are marked as within it. On 36 measured adiabatic electron affinities of transition metals' compounds (mostly oxides and carbonyls, with only two halides), ωB97M-V is off by a mean of 0.20 eV (9.8%), which passes the limit of 12% that was set beforehand, as do its trends."], "members": [{"member": "MoO(OMe)2", "note": "The methods disagree on the spin of MoO(OMe)2: the triplet is lower in PBE0-D3(BJ) and r²SCAN-D4, by up to 0.10 eV. The relaxed MoO(OMe)2 is taken as the singlet in every method.", "ωB97M-V": 1.06, "PBE0-D3(BJ)": 1.07, "r²SCAN-D4": 1.04, "B2GP-PLYP-D3(BJ)": 0.91, "CCSD(T)": 1.02}, {"member": "MoO2(OMe)2", "ωB97M-V": 1.47, "PBE0-D3(BJ)": 1.31, "r²SCAN-D4": 1.15, "B2GP-PLYP-D3(BJ)": 1.09, "CCSD(T)": 1.29}], "agreement": {"margin": 0.05, "all methods": {"on_each_member's_sign": {"agree": 2, "disagree": 0}, "on_each_pair's_order": {"agree": 1, "disagree": 0}}, "PBE0-D3(BJ) against ωB97M-V": {"on_each_member's_sign": {"agree": 2, "disagree": 0}, "on_each_pair's_order": {"agree": 1, "disagree": 0}, "mean_difference": -0.075, "mean_absolute_difference_as_percent_of_the_mean_size": 6.7, "mean_absolute_difference_in_changes_between_members_as_percent_of_their_mean_size": 41.5}, "r²SCAN-D4 against ωB97M-V": {"on_each_member's_sign": {"agree": 2, "disagree": 0}, "on_each_pair's_order": {"agree": 1, "disagree": 0}, "mean_difference": -0.17, "mean_absolute_difference_as_percent_of_the_mean_size": 13.4, "mean_absolute_difference_in_changes_between_members_as_percent_of_their_mean_size": 73.2}, "B2GP-PLYP-D3(BJ) against ωB97M-V": {"on_each_member's_sign": {"agree": 2, "disagree": 0}, "on_each_pair's_order": {"agree": 1, "disagree": 0}, "mean_difference": -0.265, "mean_absolute_difference_as_percent_of_the_mean_size": 20.9, "mean_absolute_difference_in_changes_between_members_as_percent_of_their_mean_size": 56.1}, "CCSD(T) against ωB97M-V": {"on_each_member's_sign": {"agree": 2, "disagree": 0}, "on_each_pair's_order": {"agree": 1, "disagree": 0}, "mean_difference": -0.11, "mean_absolute_difference_as_percent_of_the_mean_size": 8.7, "mean_absolute_difference_in_changes_between_members_as_percent_of_their_mean_size": 34.1}}}, {"quantity": "the peak of the total cross section for ionisation by electrons, in Å²", "methods_and_checks": ["The binary-encounter-Bethe (BEB) model, on PySCF's Hartree–Fock orbitals with its threshold moved to DFT's ionisation energy, or on G₀W₀'s levels from ωB97X-D3(BJ). Both have core potentials beyond Ne. On 1 measured peak cross section of a transition metal's compound, BEB on Hartree–Fock's levels is off by 0.30 Å² (2.0%), but that is too few to judge."], "members": [{"member": "MoO(OMe)2", "note": "The methods disagree on the spin of MoO(OMe)2: the triplet is lower in PBE0-D3(BJ) and r²SCAN-D4, by up to 0.10 eV. The relaxed MoO(OMe)2 is taken as the singlet in every method.", "BEB on Hartree–Fock's levels": 14.3, "BEB on G₀W₀'s levels": 16.6}, {"member": "MoO2(OMe)2", "BEB on Hartree–Fock's levels": 14.1, "BEB on G₀W₀'s levels": 16.9}], "agreement": {"BEB on G₀W₀'s levels against BEB on Hartree–Fock's levels": {"on_each_member's_sign": {"agree": 2, "disagree": 0}, "on_each_pair's_order": {"agree": 0, "disagree": 1}, "mean_difference": 2.55, "mean_absolute_difference_as_percent_of_the_mean_size": 18.0, "mean_absolute_difference_in_changes_between_members_as_percent_of_their_mean_size": 250.0}}}, {"quantity": "the mean static electronic polarisability, in Å³", "methods_and_checks": ["ωB97M-V without its VV10 term, in PySCF, with all electrons in x2c-TZVPPall and diffuse functions. The polarisability is the electronic part alone, from the dipole in small static fields. The check that follows covers only the members that are marked as within it. On 16 measured polarisabilities (of hydrides, halides, three metallocenes and OsO4), ωB97M-V is off by a mean of 0.31 Å³ (3.6%), which passes the limit of 6% that was set beforehand, as do its trends."], "members": [{"member": "MoO(OMe)2", "note": "The methods disagree on the spin of MoO(OMe)2: the triplet is lower in PBE0-D3(BJ) and r²SCAN-D4, by up to 0.10 eV. The relaxed MoO(OMe)2 is taken as the singlet in every method.", "ωB97M-V": 12.6}, {"member": "MoO2(OMe)2", "ωB97M-V": 11.9}]}]}